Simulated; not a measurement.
{"formula": "Mn5As4", "space_group": "Cmc2_1", "property": "magnetic ground state among collinear orders", "method": {"name": "r²SCAN", "program": "dft", "known_error": "On metals of V to Ni other than oxides and halides in our tests, it told rightly whether a magnet has a net moment or is an antiferromagnet in 82 of 96, made strong magnets' net moments 14% too large on average, and gave moments to 13 of 22 that have no magnetic order. Its competing phases and elements may have used one too. Put on one zero, their energies agreed within 0.13 meV per atom in nine of ten, but about one magnetic run in fifty ended in another state."}, "notes": ["The moments are spins alone, and a site's is that within a sphere whose radius is about 0.4 of its atom's shortest bond.", "A label such as Mn1 counts that element's sites, in the structure's order.", "The polarisation is averaged over about 0.1 eV.", "Moments that are too large can reverse the polarisation's sign, as they do in iron.", "In our tests r²SCAN made most magnetic metals' net moments too large, a few by over half. A weak moment can be several times too large, and even a large one may not be real.", "r²SCAN's large moments on Mn made several metals' volumes over 5% too large in our tests."], "caution": "Some of these results are doubtful; see the notes after them.", "values": {"magnetic_order": "ferrimagnetic", "kind_of_order_is_decided_in_this_method": true, "net_moment_μB_per_formula_unit": 3.68, "magnetisation_T": 0.28, "site_moments_μB": {"Mn1": -3.73, "Mn2": 3.99, "Mn3": -3.87, "Mn4": 3.9, "Mn5": 3.56, "As1": -0.13, "As2": -0.07}, "spin_polarisation_at_fermi_level_percent": 7, "list_of_orders": [{"order": "the ground state's order (spins opposed in all of the Mn1–Mn2 pairs at 2.81 Å, all of the Mn3–Mn4 pairs at 2.84 Å, all of the Mn1–Mn5 pairs at 2.94 Å, none of the Mn4–Mn5 pairs at 2.97 Å and none of the Mn2–Mn4 pairs at 3.26 Å)", "energy_meV_per_magnetic_atom": -145}, {"order": "spins opposed in all of the Mn1–Mn2 pairs at 2.81 Å, all of the Mn3–Mn4 pairs at 2.84 Å, all of the Mn1–Mn5 pairs at 2.94 Å, none of the Mn4–Mn5 pairs at 2.97 Å and all of the Mn2–Mn4 pairs at 3.26 Å", "energy_meV_per_magnetic_atom": -123}, {"order": "spins opposed in all of the Mn1–Mn2 pairs at 2.81 Å, none of the Mn3–Mn4 pairs at 2.84 Å, all of the Mn1–Mn5 pairs at 2.94 Å, all of the Mn4–Mn5 pairs at 2.97 Å and all of the Mn2–Mn4 pairs at 3.26 Å", "energy_meV_per_magnetic_atom": -83}, {"order": "parallel spins", "energy_meV_per_magnetic_atom": 0}]}, "structure": {"cell": {"a": 3.727, "b": 13.635, "c": 12.241}, "sites": [["Mn", "4a", 0, 0.0279, 0], ["Mn", "4a", 0, 0.1676, 0.4268], ["Mn", "4a", 0, 0.2299, 0.1235], ["Mn", "4a", 0, 0.3735, 0.2922], ["Mn", "4a", 0, 0.4327, 0.6808], ["As", "4a", 0, 0.0105, 0.2993], ["As", "4a", 0, 0.2652, 0.7797], ["As", "4a", 0, 0.3433, 0.5009], ["As", "4a", 0, 0.4078, 0.0646]], "relaxed_in": "r²SCAN", "starting_structure": "a calculated one from the Materials Project"}, "ground_state": {"method": "r²SCAN", "program": "dft", "energy_above_hull_meV_per_atom": 22}, "notes_on_the_results": {"notes": ["By their coarse meshes of k-points, the list's energies can be several meV off.", "Learned potentials relaxed some other structures of this formula and put them higher, and DFT didn't calculate them, so one may still be lower.", "Spins are opposed in all of the Mn1–Mn2 pairs at 2.81 Å and in all of the Mn3–Mn4 pairs at 2.84 Å.", "This is the lowest state found from 85 collinear starts. The list's distances and energies, per Mn, are from rougher runs with fewer k-points, on one structure close to the final one. With the two compared states relaxed and with the full k-points, this state lies 107 meV per Mn below parallel spins. The list leaves out further states, from −62 up."]}}